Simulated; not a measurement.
{"formula": "InSiS3", "space_group": "P-31m", "property": "Seebeck coefficient against doping and temperature", "of": {"carriers": "electrons"}, "method": {"name": "Boltzmann equation at a constant relaxation time, on r²SCAN's bands with spin–orbit coupling and without rVV10", "program": "The DFT code and BoltzTraP2 26.3.1"}, "notes": ["BoltzTraP2 interpolated the bands from 170 k-points that symmetry leaves distinct, and misses further points near the edges by about 2 meV.", "Each mass is that of one parabolic band with as many electrons and the same conductivity or Seebeck coefficient.", "The values without an axis are for grains of all orientations side by side.", "While one sign of carrier conducts, the coefficient depends on how the relaxation time changes with energy, and not on its length. The second set of values has scattering in proportion to the density of states, which in doped crystals missed measurements by more, nearly always falling short, and sometimes had the wrong sign.", "Doping only moves the Fermi level in the static crystal's bands, which is crude at 10²¹ per cm³. Phonon drag and polarons are left out, and whether the crystal can be so doped or so heated isn't calculated.", "The remaining notes are on the crystal's structure and ground state.", "The gap in r²SCAN+rVV10 is typically 20 to 30% too narrow, by our tests."], "caution": "Some of these results are doubtful; see the notes after them.", "values": {"net_doping_per_cm3": [1e+18, 1e+19, 1e+20, 1e+21], "seebeck_coefficient_microvolt_per_K": {"300 K": [-307, -131, -50, -41], "600 K": [-406, -220, -116, -77], "900 K": [-503, -313, -181, -104]}, "seebeck_coefficient_with_scattering_by_density_of_states_microvolt_per_K": {"300 K": [-256, -93, 11, -4], "600 K": [-344, -158, -9, 26], "900 K": [-405, -212, -47, 40]}, "seebeck_coefficient_by_axis_microvolt_per_K": {"a": {"300 K": [-307, -131, -50, -43], "600 K": [-406, -220, -116, -81], "900 K": [-504, -315, -183, -109]}, "c": {"300 K": [-308, -132, -49, -36], "600 K": [-407, -220, -114, -66], "900 K": [-500, -310, -175, -89]}}, "conductivity_over_relaxation_time_1e18_per_ohm_m_s": {"300 K": [0.12, 1.1, 9.0, 44], "600 K": [0.11, 1.0, 8.0, 42], "900 K": [0.087, 0.85, 6.7, 38]}, "conductivity_over_relaxation_time_by_axis_1e18_per_ohm_m_s": {"a": {"300 K": [0.12, 1.2, 9.2, 45], "600 K": [0.11, 1.1, 8.2, 44], "900 K": [0.09, 0.87, 6.9, 41]}, "c": {"300 K": [0.11, 1.1, 8.6, 41], "600 K": [0.1, 0.99, 7.6, 38], "900 K": [0.083, 0.8, 6.3, 34]}}, "undoped_seebeck_coefficient_microvolt_per_K": {"900 K": -597}, "undoped_seebeck_coefficient_with_scattering_by_density_of_states_microvolt_per_K": {"900 K": -896}, "undoped_seebeck_coefficient_by_axis_microvolt_per_K": {"a": {"900 K": -692}, "c": {"900 K": -421}}, "undoped_conductivity_over_relaxation_time_1e18_per_ohm_m_s": {"900 K": 0.0003}, "undoped_conductivity_over_relaxation_time_by_axis_1e18_per_ohm_m_s": {"a": {"900 K": 0.00029}, "c": {"900 K": 0.00031}}, "undoped_carriers_of_each_sign_per_cm3": {"900 K": 2800000000000000.0}, "fermi_level_above_the_conduction_band_bottom_eV": {"300 K": [-0.02, 0.06, 0.28, 0.49], "600 K": [-0.11, 0.03, 0.24, 0.48], "900 K": [-0.23, -0.05, 0.18, 0.45]}, "conductivity_mass_in_electron_masses": {"300 K": [0.24, 0.25, 0.31, 0.64], "600 K": [0.26, 0.27, 0.35, 0.68], "900 K": [0.32, 0.33, 0.42, 0.73]}, "seebeck_mass_in_electron_masses": {"300 K": [0.23, 0.24, 0.36, 1.4], "600 K": [0.25, 0.26, 0.46, 1.3], "900 K": [0.36, 0.38, 0.58, 1.3]}, "highest_power_factor_over_relaxation_time_1e10_W_per_m_K2_s": {"300 K": 8.5, "600 K": 25, "900 K": 42}, "doping_at_that_power_factor_per_cm3": {"300 K": 4e+20, "600 K": 7e+20, "900 K": 8e+20}, "seebeck_coefficient_at_that_power_factor_microvolt_per_K": {"300 K": -60, "600 K": -89, "900 K": -115}, "with_a_coefficient_of_at_least_100_microvolt_per_K": {"highest_power_factor_over_relaxation_time_1e10_W_per_m_K2_s": {"300 K": 1.9, "600 K": 24}, "doping_at_that_power_factor_per_cm3": {"300 K": 1e+19, "600 K": 5e+20}, "seebeck_coefficient_at_that_power_factor_microvolt_per_K": {"300 K": -134, "600 K": -100}}, "gap_of_these_bands_eV": 1.66}, "structure": {"cell": {"a": 6.209, "c": 6.546}, "sites": [["In", "2c", "1/3", "2/3", 0], ["Si", "2e", 0, 0, 0.1721], ["S", "6k", 0.3324, 0, 0.2568]], "relaxed_in": "r²SCAN+rVV10", "starting_structure": "a calculated one from the Alexandria database"}, "ground_state": {"method": "r²SCAN+rVV10", "program": "dft", "energy_above_hull_meV_per_atom": 0, "magnetic_order": "none"}, "notes_on_the_results": {"notes": ["The bands have a gap of 1.66 eV, against a gap of 1.65 eV without spin–orbit coupling.", "Within 0.3 eV of their bottom, the conduction bands have minima at Γ (one valley).", "The undoped values hang on the gap, and the coefficient above all on the assumption that electrons and holes have the same relaxation time. At 900 K they hold only for a perfect crystal, since a real one's defects can outnumber so few carriers. At 900 K the coefficient can be tens of μV/K off, since the sums count no state over 18 kT from the Fermi level. At 300 and 600 K the gap is too wide for the sums to give them.", "The highest power factor is sought among the dopings of 10¹⁷ to 10²¹ per cm³ that give the coefficient the carriers' own sign, and leave the Fermi level within 0.5 eV of the gap. At 300 and 600 K its coefficient is under 100 μV/K in size, so the carriers' own conduction of heat would leave a poor thermoelectric."], "on_the_method": {"known_error": "In our only tests with gaps over 1 eV in r²SCAN, on three oxides and TiCoSb, whose gaps reach 2.2 eV, it fell short of all 14 measured coefficients, typically by a third."}}, "run_times": {"this_property": ["r²SCAN single point, 2 runs (10 atoms): 8 s (192 k-points) and 10 s (4×4×4 k-mesh) on 4 vCPUs.", "r²SCAN single point with band energies, 3 runs (10 atoms, 4×4×4 k-mesh): from 5 s (bands at 33 k-points) to 24 s (bands at 27 k-points) on 4 vCPUs, summing to 49 s.", "r²SCAN+SOC single point with band energies, 3 runs (10 atoms, 4×4×4 k-mesh): from 10 s (bands at 33 k-points) to 25 s (bands at 129 k-points) on 16 vCPUs (AMD EPYC), summing to 48 s.", "BoltzTraP2, band interpolation and Boltzmann transport (10 atoms, 7 bands, 170 irreducible k-points): 4 s on 4 vCPUs (AMD EPYC).", "BoltzTraP2, band interpolation and search for valleys (10 atoms, 7 bands, 170 irreducible k-points): 2 s on 4 vCPUs (AMD EPYC).", "Together these used 18 vCPU-minutes."]}}